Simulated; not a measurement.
{"formula": "Sr4In5Ge2", "space_group": "P2/m", "property": "optical response and colour of a metal", "method": {"name": "r²SCAN", "program": "dft", "known_error": "In our tests on 21 metals, its reflectance near 633 nm missed the measured one by 4 percentage points in the median, but by 19 to 28 in copper, TiN and AuAl₂, and in an earlier test by 38 in VN."}, "notes": ["The spectrum is that of independent particles, without local fields or spin–orbit coupling. The free electrons' damping isn't calculated, but taken as 0.1 eV. The transitions between bands are smeared by 0.1 eV, and their lifetimes, which would smooth peaks and dips, are left out.", "A reflectance is a flat surface's at normal incidence, and the colour is that of its mirror reflection in daylight. They and ε are means over polarisations. The film is free-standing and has that mean ε, and the sunlight is AM1.5G. The sphere is far smaller than the wavelength, and a value for a range is a mean over photon energy. The dip is the lowest clear local minimum from 390 to 750 nm, and its place is only rough.", "The lowest plasmon is taken as the first energy at which ε₁ rises through zero with an ε₂ under 2, or under 5 if that zero is sharp. The strongest peak of energy loss can lie far higher. Over 8 eV ε₁ often grazes zero, so the plasmon can be many eV wide, and another zero could have counted. Its energy hasn't been tested against measurement."], "structure": {"cell": {"a": 7.661, "b": 5.005, "c": 8.819, "beta": 87.83}, "sites": [["Sr", "2m", 0.2545, 0, 0.6146], ["Sr", "2m", 0.2858, 0, 0.1468], ["In", "1b", 0, 0.5, 0], ["In", "2n", 0.0744, 0.5, 0.3477], ["In", "2n", 0.3693, 0.5, 0.8853], ["Ge", "2n", 0.4326, 0.5, 0.3743]], "relaxed_in": "r²SCAN", "starting_structure": "a calculated one from the Alexandria database"}, "values": {"unscreened_plasma_energy_of_free_electrons_eV": 3.34, "least_unscreened_plasma_energy_over_polarisations_eV": 2.87, "polarisation_of_plasmon_and_onset": "in the direction in which the crystal conducts best", "lowest_plasmon_eV": 11.09, "interband_onset_eV": null, "reflectance_percent": {"450 nm": 53, "550 nm": 50, "633 nm": 47, "650 nm": 47}, "permittivity_at_633_nm": {"ε1": -1.2, "ε2": 15}, "dip_in_reflectance": {"wavelength_nm": 690, "reflectance_percent": 46}, "interband_ε2": {"0.5 eV": 38, "0.75 eV": 33, "1 eV": 25, "1.25 eV": 26, "1.5 eV": 20, "2 eV": 15, "3 eV": 8.6, "5 eV": 5.4}, "plasmonic_quality_−ε1/ε2_at_633_nm": 0.08, "colour_CIELAB": {"L*": 76, "a*": -2, "b*": -2, "C*": 2}, "sunlight_absorbed_by_an_opaque_piece_percent": 47, "daylight_through_a_10_nm_film_percent": 30, "width_of_hyperbolic_range_eV": 0.0, "absorption_of_a_small_sphere_in_water_um2_per_um3": {"400 to 700 nm": 16, "700 to 1350 nm": 7.5}, "mean_interband_ε2_from_800_to_2500_nm": 28}, "ground_state": {"method": "r²SCAN", "program": "dft", "energy_above_hull_meV_per_atom": 116, "magnetic_order": "none"}, "notes_on_the_results": {"notes": ["The free electrons' plasma energy is 3.34 eV (3.8 at 5° from c, 3.3 nearly perpendicular to the bc plane and 2.9 along b). The plasmon is given for light polarised in the direction in which the crystal conducts best. That polarisation's ε₁ first rises through zero at 1.06 eV, but with an ε₂ of 35 that is too damped to count as a plasmon. The lowest zero that is sharp, or has little loss, is the plasmon at 11.09 eV.", "For light polarised in the direction in which the crystal conducts best, the ε₂ of the transitions between bands is already over 1 at 0.3 eV, the lowest energy that is looked at, so no onset is given. A clear window, in which it stays under 1 just above the plasmon, is looked for only where the plasmon lies under 5 eV.", "At 633 nm, by axis, ε is −12 + 23i at 31° from c, 2.7 + 19i at 29° from a and 5.7 + 5.0i along b. Depending on the polarisation, the reflectance runs from 25 to 67%, a contrast of 42 points.", "The absorption of a small sphere of it in water has no strong, clear peak between 0.5 and 5 eV, but rises to 105 μm² per μm³ by 5 eV. The sphere's plasmon needs ε₁ near −3.5 and a small ε₂.", "From 0.69 eV to 4.58 eV, ε₁ is negative for one polarisation and positive for another. But to count as hyperbolic it has to be larger in size than ε₂ in both, and no such range is 0.05 eV wide. Within that stretch it comes nearest at 2.63 eV, where ε is −11 + 11i at 42° from c and 7.5 + 7.7i along b."]}, "run_times": {"this_property": ["r²SCAN single point with independent-particle optics (11 atoms, 180 k-points, 179 bands, k·p interpolation between the k-points): 80 s on 16 vCPUs (Intel Xeon)."]}}